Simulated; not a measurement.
{"material": "amorphous SiO₂/largely crystalline HfO₂ with an oxide layer of 75% Sn and 25% Ag", "family": "dipole layers between amorphous silica and largely crystalline hafnia", "design": {"dopant": "Sn", "codopant": "Ag", "share": 25}, "added_cations_1e14_per_cm2": {"Ag": 1.81, "Sn": 5.44}, "method": "Learned potentials made this structure. NEP89 quenched the two films, and PET-MAD relaxed them, and then, with every mass set to 25 u, melted the middle of the stack at 5000 K, held it at 3200 K for 4.5 ps, cooled it to 1400 K in 9 ps and then to 100 K, and relaxed it. r²SCAN at 500 eV (PAW, Γ point, dipole correction) then relaxed it for up to 12 steps, towards 0.12 eV/Å. Atoms tagged 0 stayed where the potentials put them, and those tagged 2 moved as one body. The undoped stacks' and crystalline oxides' values were calculated beforehand in the DFT code, with the same PAW files. A threshold shift is the vacuum step of a blank, which is the same stack with a layer of HfO₂, less this stack's.", "check_against_measurements": "This method missed its check: for six elements, differences between mean shifts were 0.32 V off, where 0.25 was allowed and predicting no change gives 0.44. That supports a large change's direction, and not its size. The other quantities are unchecked. No measured shift was compared for Ag. No measured shift was compared for Sn.", "limits": "There is no silicon channel, gate metal or fixed charge, and the layer was put at the interface by hand. The potentials have no explicit long-range electrostatics. PET-MAD's energies favour large dipoles more than r²SCAN's do, so it probably exaggerates differences between layers. The slab's free faces can set its gap. The melt's height is fixed by an assumed volume for each oxide, which the added thickness mostly repeats.", "note": "This is one small glass. Its step scatters from glass to glass by 0.6 to 1.2 V, depending on the layer, so only the mean of many is a prediction. A state's shares are as the DFT code divides it among the atoms, and another division would give other shares.", "zero_of_the_shifts": "The blank only adds HfO₂ to HfO₂, which should shift nothing, yet its vacuum step lies 0.26 ± 0.05 V from that of the stack with no layer, for an unknown cause. So the zero of these shifts is unsure by about that much, and those from the blank were mostly more negative than the measured ones. This layer's mean shift is negative from the blank and positive from the stack with no layer, so the calculation doesn't show which way it moves a threshold.", "threshold_shift_of_all_cells_V": {"mean": -0.268, "standard_error": 0.071, "cells": 116, "mean_from_the_stack_with_no_layer": 0.018}, "r2SCAN": {"vacuum_step_hafnia_less_silica_eV": -1.413, "slab_gap_eV": 1.489, "highest_filled_state_shares": {"O": 0.44, "Si": 0.03, "Hf": 0.0, "Ag": 0.53, "Sn": 0.0}, "lowest_empty_state_shares": {"O": 0.59, "Si": 0.03, "Hf": 0.03, "Ag": 0.02, "Sn": 0.33}, "threshold_shift_V": -0.378, "largest_force_left_eV_per_angstrom": 0.109, "dopants": {"Ag": {"effective_coordination_number": 3.33, "oxygen_bond_angstrom": 2.313, "share_of_its_oxygens_on_Si": 0.71, "share_of_its_oxygens_on_Hf": 0.43}, "Sn": {"effective_coordination_number": 4.79, "oxygen_bond_angstrom": 2.026, "share_of_its_oxygens_on_Si": 0.45, "share_of_its_oxygens_on_Hf": 0.5}}, "Si_O_Si_bridges": 42, "oxygens_on_one_Si": 12, "O_O_bonds": 0}, "structure_from_the_learned_potentials": {"cell_angstrom": [10.5, 10.5, 29.0], "elements": "O O Si O Si O Si O O O O Si O Si O O Si O O O O O O Si O O O O Si O O O Si Si Si O O Si O O Si O Si O O Si Si O O Si O Si Si O Si Si O O O O O O O O O O O Si O O Si Si Hf O O Hf O Hf Hf O O O O O O Hf O Hf O O O O O Hf Hf O Hf Hf O O Hf Hf O O Hf Hf Hf O O Hf O Hf O O O O O O Hf Hf O O O Hf O Hf O O O O O O O O O O O O Hf O O O Hf Hf O Ag Sn O Sn O O O O Sn O Sn Ag O Sn O O O Sn O O", "tags": "111000110001001010101111110011110111101001001100010100001011100110110101222222112212222211212222122111211211212111222212121211211121111121121121111111111111111111111", "positions_angstrom": [[7.354, 2.945, 10.401], [3.053, 5.388, 9.943], [1.618, 5.894, 10.529], [10.055, 2.446, 8.993], [4.059, 4.326, 6.043], [10.076, 6.903, 7.835], [3.328, 7.067, 12.52], [7.431, 9.728, 14.309], [9.13, 8.247, 5.957], [6.52, 6.773, 7.798], [8.006, 0.011, 5.889], [4.334, 9.015, 10.307], [5.602, 4.932, 5.978], [1.937, 6.441, 5.736], [1.225, 7.287, 9.785], [5.473, 0.71, 6.626], [6.084, 5.824, 11.882], [7.048, 4.171, 8.03], [6.894, 7.24, 12.078], [9.766, 10.467, 7.742], [9.024, 0.346, 10.177], [5.58, 8.117, 9.913], [3.332, 9.237, 9.04], [3.221, 0.369, 9.293], [4.843, 3.401, 9.459], [9.306, 6.366, 11.908], [3.003, 5.303, 5.197], [2.064, 6.485, 7.361], [9.232, 10.477, 11.715], [8.236, 0.924, 12.586], [2.148, 3.098, 9.276], [6.814, 4.83, 12.959], [3.913, 1.186, 6.47], [8.324, 7.563, 11.358], [6.45, 3.899, 9.557], [4.59, 0.183, 10.332], [1.951, 6.326, 12.062], [9.46, 9.825, 6.252], [6.256, 5.353, 10.355], [7.665, 1.368, 8.083], [1.809, 9.397, 5.993], [8.116, 7.695, 9.756], [6.841, 5.403, 6.975], [6.835, 9.361, 8.002], [8.858, 8.938, 11.945], [0.684, 3.146, 9.984], [6.793, 7.977, 8.857], [0.389, 10.054, 5.468], [3.007, 0.001, 5.76], [5.622, 5.528, 15.464], [3.948, 2.685, 5.751], [3.426, 4.078, 9.056], [1.074, 7.456, 8.196], [0.328, 6.162, 5.43], [9.141, 1.09, 8.758], [9.542, 6.713, 6.308], [2.591, 0.826, 13.06], [3.537, 4.511, 7.524], [4.518, 4.022, 20.088], [9.308, 1.031, 14.987], [0.483, 4.748, 10.289], [3.166, 1.264, 7.915], [1.465, 8.93, 7.556], [0.832, 2.479, 11.478], [3.651, 8.405, 11.635], [2.218, 7.992, 5.231], [0.253, 0.078, 12.226], [7.947, 0.761, 14.202], [8.254, 5.712, 6.195], [2.055, 0.612, 10.369], [6.946, 0.243, 7.132], [1.507, 1.027, 11.864], [9.704, 8.938, 23.365], [2.7, 2.44, 21.796], [7.949, 4.844, 23.792], [7.953, 1.03, 22.277], [9.698, 2.443, 21.793], [4.451, 1.03, 22.28], [4.482, 5.422, 18.503], [7.795, 1.259, 20.138], [2.701, 7.688, 21.78], [0.952, 10.082, 23.797], [3.098, 9.532, 18.806], [7.955, 10.087, 23.798], [9.702, 5.161, 21.977], [6.203, 8.939, 23.369], [6.201, 10.415, 21.988], [0.954, 6.276, 22.26], [2.842, 4.149, 18.166], [9.67, 0.86, 18.419], [4.449, 10.086, 23.803], [2.814, 1.427, 18.117], [9.707, 7.689, 21.777], [2.703, 3.694, 23.378], [6.202, 3.697, 23.373], [7.95, 2.401, 23.749], [2.827, 2.712, 19.662], [9.7, 3.695, 23.375], [9.704, 10.415, 21.981], [4.287, 1.451, 15.977], [4.496, 0.188, 17.856], [5.819, 2.727, 16.072], [4.454, 2.399, 23.753], [0.924, 6.481, 20.128], [6.377, 7.772, 19.689], [0.952, 1.029, 22.275], [9.493, 2.6, 19.574], [0.653, 8.856, 19.164], [0.952, 7.64, 23.736], [9.589, 7.538, 19.657], [0.952, 4.838, 23.793], [1.157, 5.257, 18.294], [0.604, 4.87, 16.426], [4.318, 6.124, 16.359], [6.202, 5.162, 21.972], [7.955, 7.646, 23.731], [6.197, 2.441, 21.793], [2.704, 5.159, 21.979], [2.494, 7.905, 19.708], [7.953, 6.279, 22.258], [2.663, 6.688, 18.169], [4.454, 4.843, 23.794], [7.934, 6.506, 20.216], [2.702, 8.937, 23.368], [1.138, 1.236, 20.121], [7.803, 10.439, 18.494], [0.948, 2.396, 23.75], [4.411, 6.866, 20.106], [5.872, 9.591, 18.954], [3.082, 7.451, 14.065], [6.204, 7.692, 21.779], [4.556, 6.029, 12.35], [5.556, 3.756, 17.848], [9.232, 3.237, 17.287], [7.924, 3.738, 19.611], [9.683, 6.239, 18.088], [4.456, 7.645, 23.731], [7.014, 4.84, 16.003], [6.166, 2.776, 19.619], [2.702, 10.413, 21.984], [5.953, 7.014, 14.792], [4.523, 1.381, 19.956], [4.453, 6.278, 22.258], [1.17, 0.19, 18.398], [5.517, 9.142, 16.397], [2.522, 4.748, 15.065], [10.352, 2.506, 15.75], [6.862, 1.845, 14.674], [8.577, 5.479, 13.502], [2.959, 9.665, 16.072], [8.187, 8.975, 19.807], [8.318, 9.015, 17.155], [0.732, 3.695, 19.502], [2.512, 0.961, 15.099], [6.352, 1.354, 17.765], [7.328, 8.332, 15.644], [6.195, 1.392, 11.317], [9.33, 4.117, 14.671], [4.063, 8.052, 15.645], [8.689, 6.765, 15.128], [1.557, 2.71, 14.75], [0.942, 0.847, 16.446], [9.022, 5.164, 16.518], [6.115, 6.603, 18.159], [4.887, 4.174, 14.944]]}, "structure_after_r2SCAN": {"cell_angstrom": [10.5, 10.5, 29.0], "elements": "O O Si O Si O Si O O O O Si O Si O O Si O O O O O O Si O O O O Si O O O Si Si Si O O Si O O Si O Si O O Si Si O O Si O Si Si O Si Si O O O O O O O O O O O Si O O Si Si Hf O O Hf O Hf Hf O O O O O O Hf O Hf O O O O O Hf Hf O Hf Hf O O Hf Hf O O Hf Hf Hf O O Hf O Hf O O O O O O Hf Hf O O O Hf O Hf O O O O O O O O O O O O Hf O O O Hf Hf O Ag Sn O Sn O O O O Sn O Sn Ag O Sn O O O Sn O O", "tags": "111000110001001010101111110011110111101001001100010100001011100110110101222222112212222211212222122111211211212111222212121211211121111121121121111111111111111111111", "positions_angstrom": [[7.372, 3.012, 10.42], [3.042, 5.396, 9.937], [1.602, 5.897, 10.513], [10.055, 2.446, 8.993], [4.059, 4.326, 6.043], [10.076, 6.903, 7.835], [3.258, 7.113, 12.489], [7.299, 9.773, 14.257], [9.13, 8.247, 5.957], [6.52, 6.773, 7.798], [8.006, 0.011, 5.889], [4.317, 9.018, 10.275], [5.602, 4.932, 5.978], [1.937, 6.441, 5.736], [1.224, 7.3, 9.781], [5.473, 0.71, 6.626], [6.017, 5.861, 11.854], [7.048, 4.171, 8.03], [6.872, 7.255, 12.069], [9.766, 10.467, 7.742], [8.999, 0.343, 10.169], [5.576, 8.129, 9.912], [3.339, 9.239, 8.994], [3.193, 0.359, 9.282], [4.843, 3.41, 9.458], [9.282, 6.388, 11.882], [3.003, 5.303, 5.197], [2.064, 6.485, 7.361], [9.177, 10.503, 11.717], [8.163, 0.954, 12.551], [2.149, 3.103, 9.27], [6.732, 4.857, 12.923], [3.913, 1.186, 6.47], [8.301, 7.591, 11.351], [6.443, 3.928, 9.561], [4.547, 0.186, 10.328], [1.904, 6.322, 12.05], [9.46, 9.825, 6.252], [6.202, 5.392, 10.327], [7.665, 1.368, 8.083], [1.809, 9.397, 5.993], [8.116, 7.713, 9.75], [6.841, 5.403, 6.975], [6.835, 9.361, 8.002], [8.813, 8.962, 11.957], [0.678, 3.161, 9.964], [6.793, 7.977, 8.857], [0.389, 10.054, 5.468], [3.007, 0.001, 5.76], [5.446, 5.589, 15.401], [3.948, 2.685, 5.751], [3.425, 4.084, 9.058], [1.074, 7.456, 8.196], [0.328, 6.162, 5.43], [9.141, 1.09, 8.758], [9.542, 6.713, 6.308], [2.533, 0.848, 13.033], [3.537, 4.511, 7.524], [4.296, 4.124, 20.002], [9.134, 1.095, 14.975], [0.468, 4.762, 10.254], [3.166, 1.264, 7.915], [1.465, 8.93, 7.556], [0.821, 2.498, 11.453], [3.588, 8.426, 11.58], [2.218, 7.992, 5.231], [0.198, 0.114, 12.227], [7.8, 0.81, 14.15], [8.254, 5.712, 6.195], [2.005, 0.592, 10.338], [6.946, 0.243, 7.132], [1.46, 1.035, 11.83], [9.469, 9.061, 23.269], [2.465, 2.564, 21.7], [7.714, 4.968, 23.696], [7.717, 1.153, 22.181], [9.463, 2.566, 21.698], [4.216, 1.153, 22.184], [4.261, 5.505, 18.417], [7.571, 1.362, 20.041], [2.465, 7.811, 21.684], [0.717, 10.205, 23.701], [2.887, 9.645, 18.772], [7.72, 10.21, 23.702], [9.467, 5.284, 21.881], [5.967, 9.062, 23.273], [5.965, 10.538, 21.892], [0.718, 6.399, 22.164], [2.614, 4.251, 18.086], [9.458, 0.941, 18.335], [4.213, 10.209, 23.707], [2.601, 1.532, 18.034], [9.472, 7.812, 21.681], [2.467, 3.817, 23.282], [5.966, 3.82, 23.277], [7.714, 2.524, 23.653], [2.597, 2.814, 19.571], [9.465, 3.818, 23.28], [9.468, 10.538, 21.886], [4.093, 1.531, 15.901], [4.282, 0.276, 17.793], [5.633, 2.793, 15.985], [4.218, 2.522, 23.657], [0.695, 6.586, 20.026], [6.147, 7.872, 19.597], [0.717, 1.152, 22.18], [9.27, 2.692, 19.473], [0.436, 8.944, 19.055], [0.717, 7.763, 23.64], [9.358, 7.646, 19.552], [0.717, 4.962, 23.698], [0.945, 5.356, 18.205], [0.4, 4.912, 16.344], [4.11, 6.159, 16.273], [5.967, 5.285, 21.876], [7.72, 7.769, 23.635], [5.962, 2.564, 21.697], [2.468, 5.282, 21.884], [2.269, 7.998, 19.609], [7.717, 6.402, 22.162], [2.445, 6.8, 18.053], [4.218, 4.966, 23.698], [7.707, 6.615, 20.111], [2.466, 9.06, 23.272], [0.907, 1.346, 20.029], [7.596, 10.53, 18.41], [0.712, 2.519, 23.654], [4.18, 6.96, 20.012], [5.664, 9.687, 18.867], [2.966, 7.558, 14.005], [5.969, 7.815, 21.683], [4.5, 6.092, 12.339], [5.309, 3.826, 17.755], [9.045, 3.294, 17.227], [7.697, 3.831, 19.494], [9.473, 6.32, 17.994], [4.22, 7.768, 23.635], [6.819, 4.895, 15.981], [5.942, 2.866, 19.525], [2.467, 10.536, 21.888], [5.783, 7.073, 14.755], [4.302, 1.478, 19.875], [4.217, 6.401, 22.163], [0.959, 0.278, 18.323], [5.328, 9.225, 16.308], [2.364, 4.78, 14.973], [10.186, 2.588, 15.678], [6.688, 1.874, 14.613], [8.481, 5.532, 13.444], [2.769, 9.741, 16.058], [7.965, 9.083, 19.733], [8.127, 9.062, 17.105], [0.506, 3.805, 19.419], [2.338, 1.026, 15.044], [6.145, 1.439, 17.68], [7.138, 8.384, 15.59], [6.176, 1.403, 11.176], [9.134, 4.138, 14.62], [3.862, 8.11, 15.637], [8.512, 6.806, 15.066], [1.373, 2.758, 14.642], [0.766, 0.935, 16.377], [8.812, 5.21, 16.459], [5.878, 6.715, 18.055], [4.738, 4.242, 14.834]]}, "run_times": ["melt and quench of 2 cells with the learned potential PET-MAD, 64 runs (165 atoms): 2,189 to 5,012 s each on 4 vCPUs (AMD EPYC, Intel Xeon).", "r²SCAN relaxation, 127 runs (165 atoms): 136 to 1,533 s each on 16 vCPUs (AMD EPYC, Intel Xeon).", "HSE06 single point, 4 runs (165 atoms): 758 to 1,166 s each on 16 vCPUs (Intel Xeon)."]}